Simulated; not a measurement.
{"series": "Core levels after adsorption of glycol on the metals, nitrides and oxides that meet in selective deposition", "what_changes": "the surface", "about": "These values are gathered from the members' own records, and the series may have further members that aren't given here. A pair of members is compared in the methods that have both. The methods disagree on it if two put it in opposite orders, each by more than any stated margin, and it's otherwise too close to tell if one is within that margin. Signs are counted likewise. A percentage is null where the mean size is within the margin. Agreement between methods doesn't show that they're right.", "quantities": [{"quantity": "shift from free glycol's O bonded to H and C, in eV", "methods_and_checks": ["Plane-wave PAW DFT in VASP 6.6.1, as the difference of total energies with and without a core hole, corrected on a surface for the hole's periodic images. Each functional takes the same structure, which r²SCAN+rVV10 in our DFT code relaxed, mostly from a learned potential's proposal. Each element's binding energies are tied to one measured line, so the functionals' agreement on their size shows little, and it's their changes between members that test them. The runs have a frozen core, and on our test molecules r²SCAN's 2p shifts of Al, Si, P and S were on average 6 to 7% larger than all-electron PySCF's, by up to 0.6 eV, and some metals' were off by as large a share or more. A small shift whose initial- and final-state parts nearly cancel can be off by a larger one. A member with unlike atoms of an element gives the sort that its note names. Unless the quantity names an element, that atom can be of another element from one member to the next, as the one that binds comes first. Outside metals each face has its own zero, its vacuum level, so a change of binding energy between faces includes that of their potentials, and spectra wouldn't show it as it stands. Members can differ in their site and coverage, and their own records have the known errors."], "members": [{"member": "bare Cu(111)", "note": "1s of O in glycol, bonded to H and C, and to Cu of the surface; counted from free glycol's O bonded to H and C (the one at 538.63 eV in r²SCAN, 1.42 Å from its heavy neighbour)", "r²SCAN": -0.91, "RPBE": -1.12, "PBEsol": -0.95}, {"member": "α-cristobalite SiO₂(101) with 4.9 single silanols per nm²", "note": "1s of O in glycol (which has no bond to the surface), bonded to H and C; counted from free glycol's O bonded to H and C (the mean of 2 such atoms, at 538.90 eV in r²SCAN, which lie from 538.63 to 539.17); its sort is unchecked against measurements", "r²SCAN": 0.13, "HSE06": 0.13, "PBEsol": 0.1}], "agreement": {"margin": 0.1, "all methods": {"on_each_member's_sign": {"agree": 1, "disagree": 0, "too_close_to_tell": 1}, "on_each_pair's_order": {"agree": 1, "disagree": 0}}, "PBEsol against r²SCAN": {"on_each_member's_sign": {"agree": 1, "disagree": 0, "too_close_to_tell": 1}, "on_each_pair's_order": {"agree": 1, "disagree": 0}, "mean_difference": -0.035, "mean_absolute_difference_as_percent_of_the_mean_size": 6.7, "mean_absolute_difference_in_changes_between_members_as_percent_of_their_mean_size": 1.0}}}, {"quantity": "shift from free glycol's C bonded to 2 H, O and C, in eV", "methods_and_checks": ["Plane-wave PAW DFT in VASP 6.6.1, as the difference of total energies with and without a core hole, corrected on a surface for the hole's periodic images. Each functional takes the same structure, which r²SCAN+rVV10 in our DFT code relaxed, mostly from a learned potential's proposal. Each element's binding energies are tied to one measured line, so the functionals' agreement on their size shows little, and it's their changes between members that test them. The runs have a frozen core, and on our test molecules r²SCAN's 2p shifts of Al, Si, P and S were on average 6 to 7% larger than all-electron PySCF's, by up to 0.6 eV, and some metals' were off by as large a share or more. A small shift whose initial- and final-state parts nearly cancel can be off by a larger one. A member with unlike atoms of an element gives the sort that its note names. Unless the quantity names an element, that atom can be of another element from one member to the next, as the one that binds comes first. Outside metals each face has its own zero, its vacuum level, so a change of binding energy between faces includes that of their potentials, and spectra wouldn't show it as it stands. Members can differ in their site and coverage, and their own records have the known errors."], "members": [{"member": "bare Cu(111)", "note": "1s of C in glycol, bonded to 2 H, O and C; counted from free glycol's C bonded to 2 H, O and C (the one at 292.51 eV in r²SCAN, 1.43 and 1.51 Å from its heavy neighbours). Of its like atoms that share a line, only the one with the hole gives the shift. They differ in the gas, so a step to another member can include a change of atom.", "r²SCAN": -1.51, "RPBE": -1.69, "PBEsol": -1.56}, {"member": "α-cristobalite SiO₂(101) with 4.9 single silanols per nm²", "note": "1s of C in glycol (which has no bond to the surface), bonded to 2 H, O and C; counted from free glycol's C bonded to 2 H, O and C (the mean of 2 such atoms, at 292.41 eV in r²SCAN, which lie from 292.30 to 292.51); its sort is unchecked against measurements", "r²SCAN": 0.14, "HSE06": 0.17, "PBEsol": 0.09}], "agreement": {"margin": 0.1, "all methods": {"on_each_member's_sign": {"agree": 1, "disagree": 0, "too_close_to_tell": 1}, "on_each_pair's_order": {"agree": 1, "disagree": 0}}, "PBEsol against r²SCAN": {"on_each_member's_sign": {"agree": 1, "disagree": 0, "too_close_to_tell": 1}, "on_each_pair's_order": {"agree": 1, "disagree": 0}, "mean_difference": -0.05, "mean_absolute_difference_as_percent_of_the_mean_size": 6.1, "mean_absolute_difference_in_changes_between_members_as_percent_of_their_mean_size": 0.0}}}]}